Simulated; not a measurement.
{"formula": "Ca3Au2Ga4", "space_group": "C2/m", "property": "surface energy and work function", "of": {"face": "(0 0 1)", "terminations": ["Ga, with Ca at 0.64 Å beneath it as cut", "Au, with CaGa at 0.71 Å beneath it as cut"]}, "method": {"name": "r²SCAN on a slab", "program": "dft", "known_error": "In our r²SCAN tests, work functions were 0.2 eV too low on average and up to 0.7 (37 faces of 16 crystals), and five elements' mean surface energies within 21% of measurement; compounds' are untested."}, "notes": ["The surface stress is rough: in our test on one face of a metal, it went from 0.8 to 1.9 N/m with the mesh and the thickness.", "The slab's two sides differ, so its energy and stress are their means, and any pair of numbers is in the order of the terminations.", "The slab is bare and stoichiometric. A learned potential (PET-OMat) chose its cut and starting positions, from which r²SCAN relaxed it, with its middle held. A reconstruction may have been missed, and no other thickness was tried.", "The values leave out spin–orbit coupling."], "structure": {"cell": {"a": 10.825, "b": 4.45, "c": 8.651, "beta": 111.84}, "sites": [["Ca", "2a", 0, 0, 0], ["Ca", "4i", 0.3191, 0, 0.3517], ["Au", "4i", 0.4021, 0, 0.7328], ["Ga", "4i", 0.0169, 0, 0.3593], ["Ga", "4i", 0.2549, 0, 0.9202]], "relaxed_in": "r²SCAN", "starting_structure": "a calculated one from the Alexandria database", "slab": {"atoms": 18, "thickness_A": 16.1, "surface_cell": {"a": 4.45, "b": 5.85, "gamma": 112.3}}}, "values": {"mean_surface_energy_J_per_m2": 0.77, "work_function_eV": [2.89, 3.71], "mean_tensile_surface_stress_averaged_over_directions_N_per_m": -0.1, "outer_atoms_move_out_from_slab_middle_A": [{"Ga": -0.68}, {"Au": -0.16}]}, "ground_state": {"method": "r²SCAN", "program": "dft", "energy_above_hull_meV_per_atom": 14, "magnetic_order": "none"}, "notes_on_the_results": {"notes": ["Relaxing forms new Au–Ga bonds of 2.76 Å in place of severed ones.", "The cut breaks 16.6 Ca–Ga (3.04 to 3.53 Å), 8.3 Ca–Au (3.10 Å), 4.2 Au–Ga (2.66 Å), 4.2 Ca–Ca (3.66 Å) and 4.2 Ga–Ga (3.03 Å) bonds per nm², for the two new faces together.", "Another cut of this face gives 0.89 J/m²."]}, "run_times": {"this_property": ["The learned potential PET-OMat, first guess at the structure, which DFT may not use (9 atoms): 8 s on 4 vCPUs (AMD EPYC).", "The learned potential PET-OMat, screening and relaxations of candidate slabs, 3 runs (at most 112 atoms): from 1.7 min (1 face) to 5.9 min (15 faces) on 16 vCPUs, summing to 9.4 min.", "r²SCAN relaxation in a fixed cell, 6 runs (cell with vacuum): from 47 s (18 atoms, 81 k-points, 4 steps) to 4.0 min (54 atoms, 27 k-points, 5 steps) on 16 vCPUs, summing to 14 min.", "r²SCAN single point, 10 runs: from 29 s (9 atoms, 1,183 k-points) to 3.3 min (54 atoms, 52 k-points, cell with vacuum) on 16 vCPUs, summing to 16 min.", "Together these used 10 vCPU-hours.", "These runs were for 6 cuts of its faces together."]}}